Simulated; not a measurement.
{"formula": "K3NiPd3O8", "space_group": "C2/m", "property": "band gap", "method": {"name": "HSE06, without phonons or spin–orbit coupling", "program": "dft", "known_error": "In our tests on 44 magnetic insulators of 3d metals, HSE06 missed the measured gap, mostly an edge of absorption, by 0.7 eV on average, and was usually too wide."}, "notes": ["Whether the gap is direct is judged in the zone of the magnetic cell, which is twice as large as the crystal's primitive cell and folds its bands.", "The remaining notes are on the crystal's structure and ground state.", "r²SCAN+U can choose the wrong magnetic order, or give one to a crystal that really has none."], "caution": "Some of these results are doubtful; see the notes after them.", "values": {"band_gap_eV": 2.25, "gap_type": "indirect", "least_direct_gap_eV": 2.3, "sizes_of_the_largest_moments_within_atomic_spheres_μB": {"Ni": 1.7, "Pd": 0.58, "O": 0.15}}, "structure": {"cell": {"a": 10.965, "b": 6.149, "c": 6.927, "beta": 120.68}, "sites": [["K", "2a", 0, 0, 0], ["K", "4e", 0.25, 0.25, 0], ["Ni", "2c", 0, 0, 0.5], ["Pd", "2d", 0, 0.5, 0.5], ["Pd", "4f", 0.25, 0.25, 0.5], ["O", "4i", 0.2265, 0, 0.6708], ["O", "4i", 0.2584, 0, 0.3181], ["O", "8j", 0.0343, 0.255, 0.3355]], "relaxed_in": "r²SCAN+U (U = 2.4 eV on Ni)", "starting_structure": "a calculated one from the Alexandria database"}, "ground_state": {"method": "r²SCAN+U", "program": "dft", "energy_above_hull_meV_per_atom": 54, "band_gap_eV": 0.97, "magnetic_order": "antiferromagnetic"}, "notes_on_the_results": {"notes": ["HSE06 can hold up moments and open a false gap in a compound of a 4d or 5d metal that is really a metal, as many ruthenates and molybdates are."]}, "run_times": {"this_property": ["HSE06 single point with band energies (30 atoms, 24 k-points, bands at 6 k-points, spin-polarised): 72 s on 16 vCPUs (AMD EPYC)."]}}